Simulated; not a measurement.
{"formula": "Hf2Au", "space_group": "I4/mmm", "property": "electron–phonon coupling and superconductivity", "method": {"name": "Harmonic phonons and their coupling to the electrons by linear response in r²SCAN, without spin–orbit coupling, and then the isotropic Eliashberg equations, with an assumed μ* of 0.13, the conventional value (arXiv:cond-mat/9604124), which we take at the phonons' root mean square energy", "program": "dft", "known_error": "In our tests on 39 superconductors it gave 0.3 to 5.5 times the measured transition temperature, and typically 1.3 times, on 20 its λ was typically 1.5 times the value inferred from experiment, and a few metals that hardly superconduct, or don't, got transitions of up to 12 K."}, "notes": ["The mesh of phonons stands for a supercell 12 Å wide. The electrons' smearing of 0.4 eV, with which the phonons were calculated, can hide a weak charge-density wave. For the sums over the Fermi surface, the phonons and their coupling were interpolated onto a much denser mesh.", "Spin–orbit coupling is left out, which may matter with Au.", "A transition temperature of zero means that none was found down to 0.1 K."], "caution": "Some of these results are doubtful; see the notes after them.", "values": {"electron_phonon_coupling_lambda": 0.27, "lambda_by_the_element_that_moves": {"Hf": 0.1, "Au": 0.17}, "three_lowest_branches_share_of_lambda_percent": 72, "most_strongly_coupled_share_of_the_zone_that_gives_half_of_lambda_percent": 37, "superconducting_temperature_K": 0.0, "superconducting_temperature_at_other_mu_star_K": {"0.10": 0, "0.16": 0}, "superconducting_temperature_anisotropic_K": 0.0, "sommerfeld_coefficient_with_phonon_enhancement_mJ_per_K2_per_mol_of_formula_units": 2.4, "states_of_both_spins_at_fermi_level_per_eV_per_atom": 0.27, "plasma_energy_eV": 3.8, "root_mean_square_fermi_speed_1e6_m_per_s": 0.65, "coupling_weighted_logarithmic_mean_phonon_energy_meV": 7.5, "coupling_weighted_root_mean_square_phonon_energy_meV": 9.7, "lambda_times_mean_square_phonon_energy_meV2": 25, "phonon_energy_below_which_half_of_lambda_lies_meV": 7.2, "highest_phonon_energy_meV": 21}, "structure": {"cell": {"a": 3.228, "c": 11.683}, "sites": [["Hf", "4e", 0, 0, 0.338], ["Au", "2a", 0, 0, 0]], "relaxed_in": "r²SCAN", "starting_structure": "a measured one from the Crystallography Open Database"}, "ground_state": {"method": "r²SCAN", "program": "dft", "energy_above_hull_meV_per_atom": 0, "magnetic_order": "none"}, "notes_on_the_results": {"notes": ["With an eighth of the points on the mesh for the Fermi surface, λ comes out 1% lower. The full mesh's density of states is within 3% of the converged one. The phonons' own mesh wasn't refined. The phonons were calculated directly at none of the wavevectors that would double the primitive cell, so an instability there could be missed."]}, "run_times": {"this_property": ["r²SCAN single point (3 atoms, 147 k-points): 6 s on 4 vCPUs (AMD EPYC).", "r²SCAN relaxation (3 atoms, 576 k-points, 4 steps): 9 s on 4 vCPUs (AMD EPYC).", "r²SCAN relaxation (3 atoms, 3,456 k-points, 4 steps): 10 s on 16 vCPUs (AMD EPYC).", "r²SCAN DFPT electron–phonon coupling with its ground state, Boltzmann resistivity and Eliashberg equations (3 atoms, 675 k-points, 25-point q-mesh, 12,800-point fine k- and q-mesh): 53 min on 16 vCPUs (AMD EPYC).", "Together these used 14 vCPU-hours."]}}